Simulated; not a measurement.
{"formula": "BaPdMoO6", "space_group": "P312", "property": "phonon spectrum", "method": {"name": "harmonic phonons by finite displacements in r²SCAN", "program": "The DFT code for the forces and phonopy 4.13 for the interpolation, with our own scripts for the force constants and sums", "known_error": "In our tests of r²SCAN on insulators without moments, the highest optical frequency at Γ, without any longitudinal shift, was typically 1.3% from the measured one (91 crystals) and the entropy at 298 K 1.2% (62), with nine in ten within about 6 and 4%, but one soft polar mode was 30% too low."}, "notes": ["The force constants are from frozen waves at 4 distinct wavevectors, on a superlattice that is at least 10 Å across.", "The LO–TO splitting is from Born charges and ε∞ found by perturbation theory with r²SCAN.", "The sums over the modes are given whether or not the crystal survives to each temperature, and leave out anharmonicity and thermal expansion.", "An instability between the calculated wavevectors could be missed, as could a weak one to a uniform strain.", "The Debye temperature is that of a Debye spectrum with the same mean frequency, and can lie far from the usual one, which rests on the sound waves.", "The dispersion's lines are in the reciprocal axes of the conventional cell, and run from Γ up to the wave that doubles the primitive cell. A point with * is interpolated, which is least sure for the lowest branches, and can make a real mode imaginary. At ζ = 0 the longitudinal modes have their shift for that direction.", "The remaining notes are on the crystal's structure and ground state.", "In our tests on compounds of Rh, Ir, Pd, Pt or Au with oxygen or a halogen, the gap in r²SCAN was typically 30 to 50% narrower than HSE06's, which may itself be too wide."], "caution": "Some of these results are doubtful; see the notes after them.", "structure": {"cell": {"a": 5.258, "c": 5.682}, "sites": [["Ba", "1a", 0, 0, 0], ["Pd", "1d", "1/3", "2/3", 0.5], ["Mo", "1f", "2/3", "1/3", 0.5], ["O", "6l", 0.3911, 0.0107, 0.3097]], "relaxed_in": "r²SCAN", "starting_structure": "a calculated one from the Alexandria database"}, "values": {"has_imaginary_modes": null, "highest_frequency_cm-1": 738, "optical_frequencies_at_gamma_cm-1": [57, 91, 91, 159, 171, 171, 229, 291, 291, 292, 314, 314, 470, 470, 495, 503, 503, 539, 559, 559, 590, 590, 590, 735], "frequencies_at_zone_boundary_cm-1": {"L": [8, 63, 78, 96, 110, 123, 169, 178, 199, 228, 246, 259, 264, 297, 317, 451, 500, 507, 523, 536, 553, 568, 578, 580, 613, 640, 735], "M": [41, 54, 80, 96, 106, 119, 178, 180, 204, 232, 236, 261, 261, 289, 316, 451, 497, 510, 514, 537, 545, 568, 578, 589, 595, 675, 735], "A": [58, 58, 73, 73, 91, 143, 149, 160, 160, 238, 281, 294, 294, 316, 316, 476, 476, 504, 510, 510, 560, 560, 576, 576, 590, 624, 734]}, "dispersion_cm-1": {"(ζ, 0, 0)": {"ζ = 0": [0, 0, 0, 57, 91, 101, 159, 171, 177, 229, 291, 292, 300, 314, 314, 470, 495, 501, 503, 539, 556, 559, 568, 590, 590, 691, 735], "ζ = 1/4*": [16, 52, 78, 81, 91, 126, 151, 172, 186, 233, 274, 278, 279, 301, 313, 450, 490, 506, 514, 538, 546, 573, 574, 591, 592, 685, 736], "ζ = 1/2": [41, 54, 80, 96, 106, 119, 178, 180, 204, 232, 236, 261, 261, 289, 316, 451, 497, 510, 514, 537, 545, 568, 578, 589, 595, 675, 735]}, "(ζ, ζ, 0)": {"ζ = 0": [0, 0, 0, 57, 91, 101, 159, 171, 177, 229, 291, 292, 300, 314, 314, 470, 495, 501, 503, 539, 556, 559, 568, 590, 590, 691, 735], "ζ = 1/3*": [58, 67, 97, 101, 110, 111, 174, 175, 200, 223, 254, 274, 275, 277, 307, 470, 486, 492, 530, 534, 534, 553, 571, 594, 622, 660, 737], "ζ = 1/2": [41, 54, 80, 96, 106, 119, 178, 180, 204, 232, 236, 261, 261, 289, 316, 451, 497, 510, 514, 537, 545, 568, 578, 589, 595, 675, 735]}, "(0, 0, ζ)": {"ζ = 0": [0, 0, 0, 91, 91, 129, 161, 171, 171, 237, 291, 291, 292, 314, 314, 470, 470, 503, 503, 503, 559, 559, 590, 590, 590, 623, 735], "ζ = 1/4*": [35, 35, 61, 84, 86, 136, 157, 165, 166, 237, 287, 290, 295, 313, 316, 472, 475, 504, 505, 507, 559, 561, 582, 584, 590, 624, 735], "ζ = 1/2": [58, 58, 73, 73, 91, 143, 149, 160, 160, 238, 281, 294, 294, 316, 316, 476, 476, 504, 510, 510, 560, 560, 576, 576, 590, 624, 734]}}, "density_of_states": {"bin_width_cm-1": 40, "percent_of_modes": [2, 9, 8, 5, 9, 4, 9, 10, 0, 0, 0, 4, 10, 9, 12, 3, 3, 0, 4]}, "mean_frequency_cm-1": 350, "mean_frequency_by_element_cm-1": {"Ba": 87, "Pd": 250, "Mo": 238, "O": 429}, "debye_temperature_of_the_mean_frequency_K": 671, "widest_gap_cm-1": 131, "branch_groups": [{"branches": 15, "range_cm-1": [0, 317], "kinetic_energy_percent": {"O": 47, "Ba": 20, "Mo": 17, "Pd": 16}}, {"branches": 11, "range_cm-1": [448, 691], "kinetic_energy_percent": {"O": 91}}, {"branches": 1, "range_cm-1": [734, 738], "kinetic_energy_percent": {"O": 99}}], "zero_point_energy_meV_per_atom": 65.1, "vibrational_free_energy_meV_per_atom": {"50 K": 65, "100 K": 62, "200 K": 51, "298 K": 32, "600 K": -62, "1000 K": -241}, "vibrational_entropy_J_per_K_mol_atoms": {"50 K": 2.5, "100 K": 6.8, "200 K": 14.9, "298 K": 21.8, "600 K": 36.8, "1000 K": 48.9}, "isochoric_heat_capacity_J_per_K_mol_atoms": {"50 K": 4.2, "100 K": 8.6, "200 K": 15.2, "298 K": 19.1, "600 K": 23.1, "1000 K": 24.3}, "isochoric_specific_heat_at_298_K_J_per_g_K": 0.394, "mean_on_site_force_constant_N_per_m": {"Ba": 77, "Pd": 566, "Mo": 476, "O": 206}, "rms_displacement_along_one_axis_at_298_K_Å": null, "rms_displacement_along_one_axis_at_0_K_Å": null, "rms_displacement_by_axis_at_298_K_Å": null}, "ground_state": {"method": "r²SCAN", "program": "dft", "energy_above_hull_meV_per_atom": 123, "magnetic_order": "none"}, "notes_on_the_results": {"notes": ["The mode of 8 cm⁻¹ at L is within the calculation's noise of zero, and so might be imaginary.", "The optical frequencies at Γ are without the shift of the longitudinal modes, which takes none above the highest.", "The zone's boundary is listed only where a wave doubles the cell. The softest mode there has 46% of its kinetic energy on Ba, 23% on O, 16% on Mo and 15% on Pd, and moves the atoms mostly perpendicular to c.", "A mode at Γ or on the zone's boundary is too soft, beside the calculation's noise, to be sure of its frequency or that it's real, so the displacements are unsettled and may be far off, and the sums at 50 to 200 K are less sure than the rest."]}, "run_times": {"this_property": ["r²SCAN single point, 13 runs (9 atoms, 192 k-points): 19 to 47 s each on 4 vCPUs (Intel Xeon), summing to 6.3 min.", "r²SCAN single point, 34 runs (18 atoms, 96 k-points): 9 to 28 s each on 16 vCPUs, summing to 9.9 min.", "r²SCAN DFPT permittivity and Born charges with their ground state (9 atoms, 5×5×5 k-mesh, further k-points of its own for the field's response): 13 s on 16 vCPUs (AMD EPYC).", "phonopy, phonon spectrum and thermal properties from given force constants (9 atoms): 2 s on 4 vCPUs (Intel Xeon).", "phonopy, phonon density of states from given force constants (9 atoms): 2 s on 4 vCPUs (Intel Xeon).", "phonopy, phonon dispersion from given force constants (9 atoms): 1 s on 4 vCPUs (Intel Xeon).", "Together these used 3.1 vCPU-hours."]}}